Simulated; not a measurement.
{"formula": "CuAl5S8", "space_group": "F-43m", "property": "phonon spectrum", "method": {"name": "harmonic phonons by finite displacements in r²SCAN", "program": "The DFT code for the forces and phonopy 4.13 for the interpolation, with our own scripts for the force constants and sums", "known_error": "In our tests of r²SCAN on insulators without moments, the highest optical frequency at Γ, without any longitudinal shift, was typically 1.3% from the measured one (91 crystals) and the entropy at 298 K 1.2% (62), with nine in ten within about 6 and 4%, but one soft polar mode was 30% too low."}, "notes": ["The force constants are from frozen waves at 3 distinct wavevectors, on a superlattice that is at least 14 Å across.", "The LO–TO splitting is from Born charges and ε∞ found by perturbation theory with r²SCAN.", "The optical frequencies at Γ are without the shift of the longitudinal modes.", "The sums over the modes are given whether or not the crystal survives to each temperature, and leave out anharmonicity and thermal expansion.", "An instability between the calculated wavevectors could be missed, as could a weak one to a uniform strain.", "The Debye temperature is that of a Debye spectrum with the same mean frequency, and can lie far from the usual one, which rests on the sound waves.", "The dispersion's lines are in the reciprocal axes of the conventional cell, and run from Γ up to the wave that doubles the primitive cell. A point with * is interpolated, which is least sure for the lowest branches, and can make a real mode imaginary. At ζ = 0 the longitudinal modes have their shift for that direction.", "The remaining notes are on the crystal's structure and ground state.", "r²SCAN puts Cu's and Ag's filled d levels too high, so such a compound's gap is typically 0.6 to 1.1 eV too narrow, and can close."], "structure": {"cell": {"a": 9.956}, "sites": [["Cu", "4a", 0, 0, 0], ["Al", "4c", 0.25, 0.25, 0.25], ["Al", "16e", 0.6317, 0.6317, 0.6317], ["S", "16e", 0.3832, 0.3832, 0.3832], ["S", "16e", 0.8683, 0.8683, 0.8683]], "relaxed_in": "r²SCAN", "starting_structure": "a calculated one from the Materials Project"}, "values": {"has_imaginary_modes": false, "highest_frequency_cm-1": 488, "optical_frequencies_at_gamma_cm-1": [121, 121, 121, 135, 135, 135, 177, 177, 177, 189, 189, 207, 207, 207, 232, 232, 264, 264, 264, 319, 319, 319, 323, 323, 323, 350, 350, 351, 351, 351, 381, 390, 390, 390, 399, 456, 459, 459, 459], "highest_longitudinal_frequency_at_gamma_cm-1": 486, "frequencies_at_zone_boundary_cm-1": {"L": [78, 78, 108, 108, 124, 132, 146, 146, 178, 178, 209, 218, 224, 224, 225, 226, 230, 230, 252, 252, 264, 264, 300, 300, 309, 311, 333, 333, 333, 341, 341, 348, 348, 365, 389, 389, 400, 415, 415, 435, 471, 488], "X": [99, 99, 123, 129, 129, 152, 158, 158, 179, 192, 204, 204, 213, 215, 218, 232, 232, 233, 264, 264, 266, 269, 289, 294, 294, 326, 326, 326, 329, 336, 354, 361, 361, 373, 382, 384, 384, 420, 420, 431, 433, 474]}, "dispersion_cm-1": {"(ζ, 0, 0)": {"ζ = 0": [0, 0, 0, 121, 121, 122, 135, 135, 135, 177, 177, 177, 189, 189, 207, 207, 207, 232, 232, 264, 264, 267, 319, 319, 319, 323, 323, 333, 350, 350, 351, 351, 364, 381, 390, 390, 399, 448, 456, 459, 459, 486], "ζ = 1/2*": [72, 72, 101, 121, 121, 134, 144, 147, 147, 180, 186, 186, 190, 210, 214, 231, 231, 233, 249, 261, 261, 281, 303, 303, 317, 323, 328, 328, 341, 344, 345, 353, 353, 370, 387, 387, 398, 440, 442, 442, 459, 470], "ζ = 1": [99, 99, 123, 129, 129, 152, 158, 158, 179, 192, 204, 204, 213, 215, 218, 232, 232, 233, 264, 264, 266, 269, 289, 294, 294, 326, 326, 326, 329, 336, 354, 361, 361, 373, 382, 384, 384, 420, 420, 431, 433, 474]}, "(ζ, ζ, 0)": {"ζ = 0": [0, 0, 0, 121, 121, 122, 135, 135, 135, 177, 177, 177, 189, 189, 207, 207, 207, 232, 232, 264, 264, 267, 319, 319, 319, 323, 323, 333, 350, 350, 351, 351, 364, 381, 390, 390, 399, 448, 456, 459, 459, 486], "ζ = 1/2*": [70, 97, 114, 117, 131, 138, 150, 150, 170, 173, 184, 205, 208, 217, 228, 234, 240, 244, 247, 256, 262, 264, 298, 299, 305, 315, 333, 333, 337, 341, 343, 346, 358, 362, 389, 391, 398, 413, 429, 439, 466, 473], "ζ = 1": [99, 99, 123, 129, 129, 152, 158, 158, 179, 192, 204, 204, 213, 215, 218, 232, 232, 233, 264, 264, 266, 269, 289, 294, 294, 326, 326, 326, 329, 336, 354, 361, 361, 373, 382, 384, 384, 420, 420, 431, 433, 474]}, "(ζ, ζ, ζ)": {"ζ = 0": [0, 0, 0, 121, 121, 122, 135, 135, 135, 177, 177, 177, 189, 189, 207, 207, 207, 232, 232, 264, 264, 267, 319, 319, 319, 323, 323, 333, 350, 350, 351, 351, 364, 381, 390, 390, 399, 448, 456, 459, 459, 486], "ζ = 1/4*": [50, 50, 105, 116, 116, 134, 137, 144, 144, 176, 176, 197, 201, 201, 217, 222, 222, 239, 239, 267, 267, 267, 308, 308, 315, 318, 331, 331, 345, 345, 347, 350, 350, 373, 389, 389, 400, 439, 439, 443, 463, 487], "ζ = 1/2": [78, 78, 108, 108, 124, 132, 146, 146, 178, 178, 209, 218, 224, 224, 225, 226, 230, 230, 252, 252, 264, 264, 300, 300, 309, 311, 333, 333, 333, 341, 341, 348, 348, 365, 389, 389, 400, 415, 415, 435, 471, 488]}}, "density_of_states": {"bin_width_cm-1": 25, "percent_of_modes": [0, 0, 1, 3, 6, 6, 5, 5, 9, 10, 8, 4, 6, 13, 6, 7, 3, 4, 4, 1]}, "mean_frequency_cm-1": 273, "mean_frequency_by_element_cm-1": {"Cu": 133, "Al": 291, "S": 279}, "debye_temperature_of_the_mean_frequency_K": 524, "widest_gap_cm-1": 7, "branch_groups": [{"branches": 37, "range_cm-1": [0, 400], "kinetic_energy_percent": {"S": 58, "Al": 34}}, {"branches": 5, "range_cm-1": [407, 488], "kinetic_energy_percent": {"Al": 50, "S": 50}}], "zero_point_energy_meV_per_atom": 50.8, "vibrational_free_energy_meV_per_atom": {"50 K": 51, "100 K": 49, "200 K": 39, "298 K": 20, "600 K": -77, "1000 K": -264}, "vibrational_entropy_J_per_K_mol_atoms": {"50 K": 1.0, "100 K": 4.9, "200 K": 14.4, "298 K": 22.3, "600 K": 38.4, "1000 K": 50.8}, "isochoric_heat_capacity_J_per_K_mol_atoms": {"50 K": 2.7, "100 K": 9.3, "200 K": 18.0, "298 K": 21.3, "600 K": 24.0, "1000 K": 24.6}, "isochoric_specific_heat_at_298_K_J_per_g_K": 0.656, "mean_on_site_force_constant_N_per_m": {"Cu": 79, "Al": 154, "S": 164}, "rms_displacement_along_one_axis_at_298_K_Å": {"Cu": 0.098, "Al": 0.084, "S": 0.077}, "rms_displacement_along_one_axis_at_0_K_Å": {"Cu": 0.048, "Al": 0.051, "S": 0.047}}, "ground_state": {"method": "r²SCAN", "program": "dft", "energy_above_hull_meV_per_atom": 0, "magnetic_order": "none"}, "notes_on_the_results": {"notes": ["The zone's boundary is listed only where a wave doubles the cell. The softest mode there has 38% of its kinetic energy on Cu, 38% on S and 23% on Al, and moves the atoms mostly across the wavevector. Cu moves furthest."]}, "run_times": {"this_property": ["r²SCAN single point (14 atoms, 128 k-points): 14 s on 4 vCPUs (AMD EPYC).", "r²SCAN single point, 24 runs: from 9 s (14 atoms, 128 k-points) to 41 s (28 atoms, 64 k-points) on 16 vCPUs (AMD EPYC), summing to 7.9 min.", "r²SCAN DFPT permittivity and Born charges with their ground state (14 atoms, 4×4×4 k-mesh, further k-points of its own for the field's response): 16 s on 16 vCPUs (AMD EPYC).", "phonopy, phonon spectrum and thermal properties from given force constants (14 atoms): 3 s on 4 vCPUs (Intel Xeon).", "phonopy, phonon density of states from given force constants (14 atoms): 1 s on 4 vCPUs (Intel Xeon).", "phonopy, phonon dispersion from given force constants (14 atoms): 1 s on 4 vCPUs (Intel Xeon).", "Together these used 2.2 vCPU-hours."]}}